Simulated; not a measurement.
{"formula": "BaAgBi0.733P0.267", "space_group": "P6_3/mmc", "property": "random alloy", "of": {"alloy": "BaAgBi1-xPx", "x": 0.267}, "method": {"name": "r²SCAN+rVV10 on a special quasirandom cell of 90 atoms, at 0 K and without the entropy of mixing; the gap is HSE06's without spin–orbit coupling, self-consistent on one k-point, plus what a dense mesh adds in the end members, and with degenerate band edges averaged", "program": "The DFT code, and icet 4.0 for the arrangement", "known_error": "In our tests on 80 compounds of Cu or Ag, HSE06 missed the measured gap by 0.35 eV on average, and was usually too narrow."}, "notes": ["The distances are means over each shared site's 3 nearest atoms.", "The formation energy is relative to bcc Ba, fcc Ag, rhombohedral Bi and black P (measured enthalpies usually start from red P or else from white P, which lies higher)."], "structure": {"cell": {"a": 4.828, "c": 9.174}, "sites": [["Ba", "2a", 0, 0, 0], ["Ag", "2c", "1/3", "2/3", 0.25], [{"Bi": 0.733, "P": 0.267}, "2d", "1/3", "2/3", 0.75]], "relaxed_in": "r²SCAN+rVV10", "starting_structure": "one between the relaxed BaAgBi and BaAgP, both begun in the structure of BaAgBi, which is a measured one from the Crystallography Open Database"}, "values": {"band_gap_eV": 0.27, "band_gap_with_spin_orbit_eV": null, "gap_type": "direct", "valence_top_at": "Γ", "conduction_bottom_at": "Γ", "gaps_to_the_conduction_edge_at_other_points_eV": {"M": 0.47}, "bowing_at_this_x_eV": null, "end_members_gaps_in_this_structure_eV": {"BaAgP": 0.74}, "mixing_energy_meV_per_atom": 20.2, "interaction_parameter_eV_per_shared_site": 0.31, "formation_energy_eV_per_atom": -0.797, "density_g_per_cm3": 7.29, "volume_Å3_per_atom": 30.86, "volume_above_vegards_law_percent": 0.5, "mean_nearest_neighbour_distances_Å": {"Ag–Bi": 2.87, "Ag–P": 2.58}}, "ground_state": {"method": "r²SCAN+rVV10", "program": "dft", "energy_above_hull_meV_per_atom": 20}, "notes_on_the_results": {"notes": ["The gap with spin–orbit coupling has no value, since the coupling may have inverted r²SCAN+rVV10's bands, whose gap is 0.06 eV without it. Taken as it stands, the coupling's change of 0.20 eV would give 0.47 eV.", "The bowing has no value, since BaAgBi has no gap in this structure.", "The structure is the supercell's average, in BaAgBi's symmetry, and the atoms lie up to 0.32 Å from its sites. A learned potential took the relaxation's first steps, and DFT finished it."]}, "run_times": {"this_property": ["r²SCAN+rVV10 single point, 5 runs (6 atoms): from 7 s (196 k-points, spin-polarised, light settings) to 19 s (600 k-points) on 4 vCPUs, summing to 61 s.", "r²SCAN+rVV10 relaxation (6 atoms, 256 k-points, 4 steps): 15 s on 4 vCPUs (Intel Xeon).", "r²SCAN+rVV10 single point with band energies, 2 runs (6 atoms, 320 k-points): 9 s (bands at 108 k-points) and 9 s (bands at 308 k-points) on 16 vCPUs (AMD EPYC).", "r²SCAN+rVV10 single point with band energies, 2 runs (6 atoms, 320 k-points): 9 s (bands at 6 k-points) and 11 s (bands at 9 k-points) on 4 vCPUs (AMD EPYC).", "r²SCAN+rVV10 single point with density of states (6 atoms, 144 k-points, 1,152-point k-mesh for the density of states): 18 s on 4 vCPUs (AMD EPYC).", "r²SCAN+rVV10+SOC single point with density of states (6 atoms, 144 k-points, 1,152-point k-mesh for the density of states): 16 s on 16 vCPUs (AMD EPYC).", "r²SCAN+rVV10+SOC single point with band energies (6 atoms, 144 k-points, bands at 9 k-points): 6 s on 16 vCPUs (AMD EPYC).", "The learned potential PET-MAD, first guess at the structure, which DFT may not use (6 atoms): 12 s on 4 vCPUs (AMD EPYC).", "r²SCAN+rVV10 single point, 5 runs (6 atoms): from 12 s (600 k-points) to 17 s (120 k-points) on 4 vCPUs (Intel Xeon), summing to 69 s.", "r²SCAN+rVV10 relaxation (6 atoms, 196 k-points, 4 steps): 11 s on 4 vCPUs (Intel Xeon).", "r²SCAN+rVV10 relaxation (90 atoms, 2×2×2 k-mesh, 4 steps): 4.2 min on 16 vCPUs (Intel Xeon).", "r²SCAN+rVV10 single point with band energies, 3 runs (6 atoms): from 6 s (15 k-points, bands at 2 k-points) to 14 s (196 k-points, bands at 77 k-points) on 4 vCPUs (Intel Xeon), summing to 29 s.", "r²SCAN+rVV10 single point with band energies (90 atoms, 1 k-point, bands at 4 k-points): 67 s on 16 vCPUs (Intel Xeon).", "The learned potential PET-MAD, relaxations of the shaken end members, with the choice of their supercell (90 atoms): 50 s on 4 vCPUs (AMD EPYC).", "HSE06 single point with band energies, 3 runs (6 atoms, bands at 2 k-points): from 22 s to 37 s (both of those: 108 k-points) on 16 vCPUs (Intel Xeon), summing to 83 s.", "icet and the learned potential PET-MAD, search for a special quasirandom structure, and its relaxation to start DFT from (90 atoms): 34 s on 4 vCPUs (Intel Xeon).", "r²SCAN+rVV10+SOC single point with band energies (6 atoms, 15 k-points, bands at 2 k-points): 16 s on 4 vCPUs (Intel Xeon).", "r²SCAN+rVV10+SOC single point with band energies (90 atoms, 1 k-point, bands at 1 k-point): 3.5 min on 16 vCPUs (Intel Xeon).", "HSE06 single point with unfolded bands (90 atoms, 1 k-point, bands at 2 k-points): 43 min on 32 vCPUs (Intel Xeon).", "Together these used 26 vCPU-hours.", "Of these, the runs added for a random alloy's supercell (methods run: r²SCAN+rVV10, a learned potential, HSE06, r²SCAN+rVV10+SOC) used 26 vCPU-hours.", "A calculation may also rest on runs that weren't added for it.", "Its runs, timed or not, include those on its pure end members."]}}